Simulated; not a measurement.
{"formula": "Sc2Mn2Ge2C", "space_group": "C2/m", "property": "magnetic moments under pressure", "method": {"name": "r²SCAN, from cells of slightly less and more volume with the shape and atoms relaxed, at 0 K", "program": "dft", "known_error": "In our tests of r²SCAN on three strongly magnetic metals, the net moment's fall with pressure was within 12% of the measured one in two of them, but three times too small in YFe₂, and in 29 crystals whose d ln m/d ln V was 1 or more, another meta-GGA found no magnetic order in half, and typically differed by a factor of two in the rest."}, "notes": ["The remaining notes are on the crystal's structure and ground state.", "r²SCAN can give a metal moments that are too large, or that the real one lacks, and can choose the wrong order."], "caution": "The crystal's structure or ground state is in some doubt; see the notes after the results.", "values": {"log_moment_slope_with_log_volume": 1.57, "hydrostatic_bulk_modulus_GPa": 102}, "structure": {"cell": {"a": 10.614, "b": 3.628, "c": 6.794, "beta": 125.15}, "sites": [["Sc", "4i", 0.439, 0, 0.7258], ["Mn", "4i", 0.1994, 0, 0.0785], ["Ge", "4i", 0.1431, 0, 0.6587], ["C", "2a", 0, 0, 0]], "relaxed_in": "r²SCAN", "starting_structure": "a calculated one from the Open Quantum Materials Database"}, "ground_state": {"method": "r²SCAN", "program": "dft", "energy_above_hull_meV_per_atom": 37, "magnetic_order": "antiferromagnetic"}, "notes_on_the_results": {"notes": ["With 2% less and more volume (steps of 0.02 in ln V), and the shape and atoms relaxed, in the same magnetic order, the pressure changes by +2.12 and −1.95 GPa, which is a bulk modulus of 102 GPa. Each 1% of volume changes a by 0.39%, b by 0.30% and c by 0.37%, and the angles too.", "The integral of the spin density's size, which is 0.96 μB per atom, changes by −3.23% when squeezed and by +3.05% when stretched, so d ln m/d ln V is 1.57.", "The remaining notes are on the crystal's structure and ground state.", "The crystal lies 37 meV per atom above another structure of this formula, one from Alexandria in space group I4/mmm."]}, "run_times": {"this_property": ["r²SCAN relaxation in a fixed cell, 7 runs (7 atoms, 882 k-points, spin-polarised): from 29 s (1 step) to 66 s (4 steps) on 16 vCPUs (AMD EPYC), summing to 5.5 min."]}}